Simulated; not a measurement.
{"material": "amorphous SiO₂/largely crystalline HfO₂ with an oxide layer of 50% Ba and 50% Nb", "family": "dipole layers between amorphous silica and largely crystalline hafnia", "design": {"dopant": "Ba", "codopant": "Nb", "share": 50}, "added_cations_1e14_per_cm2": {"Ba": 3.63, "Nb": 3.63}, "method": "Learned potentials made this structure. NEP89 quenched the two films, and PET-MAD relaxed them, and then, with every mass set to 25 u, melted the middle of the stack at 5000 K, held it at 3200 K for 4.5 ps, cooled it to 1400 K in 9 ps and then to 100 K, and relaxed it. r²SCAN at 500 eV (PAW, Γ point, dipole correction) then relaxed it for up to 12 steps, towards 0.12 eV/Å. Atoms tagged 0 stayed where the potentials put them, and those tagged 2 moved as one body. The undoped stacks' and crystalline oxides' values were calculated beforehand in the DFT code, with the same PAW files. A threshold shift is the vacuum step of a blank, which is the same stack with a layer of HfO₂, less this stack's.", "check_against_measurements": "This method missed its check: for six elements, differences between mean shifts were 0.32 V off, where 0.25 was allowed and predicting no change gives 0.44. That supports a large change's direction, and not its size. The other quantities are unchecked. No measured shift was compared for Ba. No measured shift was compared for Nb.", "limits": "There is no silicon channel, gate metal or fixed charge, and the layer was put at the interface by hand. The potentials have no explicit long-range electrostatics. PET-MAD's energies favour large dipoles more than r²SCAN's do, so it probably exaggerates differences between layers. The slab's free faces can set its gap. The melt's height is fixed by an assumed volume for each oxide, which the added thickness mostly repeats.", "note": "This is one small glass. Its step scatters from glass to glass by 0.6 to 1.2 V, depending on the layer, so only the mean of many is a prediction. A state's shares are as the DFT code divides it among the atoms, and another division would give other shares.", "zero_of_the_shifts": "The blank only adds HfO₂ to HfO₂, which should shift nothing, yet its vacuum step lies 0.26 ± 0.05 V from that of the stack with no layer, for an unknown cause. So the zero of these shifts is unsure by about that much, and those from the blank were mostly more negative than the measured ones.", "threshold_shift_of_all_cells_V": {"mean": -0.804, "standard_error": 0.074, "cells": 128, "mean_from_the_stack_with_no_layer": -0.539}, "r2SCAN": {"vacuum_step_hafnia_less_silica_eV": -1.071, "slab_gap_eV": 3.788, "highest_filled_state_shares": {"O": 0.95, "Si": 0.0, "Hf": 0.05, "Nb": 0.0, "Ba": 0.0}, "lowest_empty_state_shares": {"O": 0.33, "Si": 0.0, "Hf": 0.06, "Nb": 0.61, "Ba": 0.01}, "threshold_shift_V": -0.514, "largest_force_left_eV_per_angstrom": 0.149, "dopants": {"Ba": {"effective_coordination_number": 5.59, "oxygen_bond_angstrom": 2.727, "share_of_its_oxygens_on_Si": 0.52, "share_of_its_oxygens_on_Hf": 0.29}, "Nb": {"effective_coordination_number": 4.48, "oxygen_bond_angstrom": 1.924, "share_of_its_oxygens_on_Si": 0.1, "share_of_its_oxygens_on_Hf": 0.65}}, "Si_O_Si_bridges": 46, "oxygens_on_one_Si": 5, "O_O_bonds": 0}, "structure_from_the_learned_potentials": {"cell_angstrom": [10.5, 10.5, 30.0], "elements": "O O Si O O O O Si O O O Si O O O Si O Si Si O O O O O O O Si O Si Si O O O Si O O Si O Si O Si O O O O Si O O Si O Si O O O O Si O O Si O O Si Si O O Si Si O Si Si O O O Hf O Hf O Hf Hf Hf Hf Hf O O O O O Hf O O O O O O O Hf O Hf O Hf O Hf O O Hf O Hf O Hf O O O Hf O O O O Hf O O O O O Hf O Hf Hf O O O Hf O Hf O O O O Hf O Hf O O O O O O O O Nb Ba O Nb Nb O O O Nb O Ba Ba O O O O O Ba", "tags": "0111011001111001111101001101100101010000011001100000110001111011000011011112221212222212111212112221222111221211112221221212112112111111222221211111111111111111111111", "positions_angstrom": [[8.967, 6.445, 8.405], [0.071, 10.457, 14.335], [1.53, 1.745, 10.915], [5.032, 6.672, 10.052], [9.405, 0.626, 8.291], [8.605, 6.754, 12.68], [9.266, 5.085, 10.582], [9.169, 3.607, 6.536], [5.308, 5.463, 5.578], [4.771, 2.693, 11.318], [7.582, 9.33, 12.574], [7.467, 7.773, 12.044], [3.471, 7.761, 11.943], [7.286, 8.563, 8.169], [1.901, 3.538, 7.818], [1.331, 0.55, 13.552], [8.928, 0.232, 10.929], [2.01, 4.313, 9.21], [9.83, 10.415, 9.656], [2.869, 9.361, 9.932], [4.008, 9.13, 7.658], [3.574, 4.735, 9.383], [6.119, 5.39, 8.01], [0.86, 5.498, 9.079], [4.582, 10.157, 11.796], [7.996, 1.555, 12.97], [3.455, 10.267, 8.653], [9.225, 4.029, 12.95], [3.192, 9.371, 11.546], [6.698, 5.622, 6.458], [3.082, 10.198, 5.496], [0.701, 0.661, 10.058], [2.336, 0.606, 7.83], [7.643, 0.369, 11.864], [7.866, 4.524, 6.111], [0.965, 1.769, 12.473], [9.377, 0.523, 6.664], [7.292, 7.122, 6.103], [1.704, 3.716, 6.216], [3.676, 7.601, 5.362], [1.979, 0.696, 6.235], [2.013, 9.776, 12.683], [5.999, 7.219, 12.482], [3.804, 6.419, 7.542], [4.608, 0.813, 9.176], [5.134, 3.746, 12.452], [6.443, 0.89, 10.978], [8.884, 2.026, 6.212], [8.414, 7.812, 9.08], [9.402, 3.874, 8.121], [4.685, 5.792, 8.733], [0.396, 0.261, 6.087], [1.506, 3.3, 10.399], [4.763, 3.265, 13.956], [2.661, 4.949, 5.653], [9.754, 5.168, 9.026], [0.123, 4.007, 5.854], [0.532, 5.848, 12.582], [7.851, 3.186, 13.191], [4.342, 5.206, 12.224], [7.652, 7.611, 10.472], [7.172, 8.71, 6.535], [9.562, 5.436, 12.147], [2.993, 1.19, 11.003], [8.358, 9.813, 6.166], [4.127, 9.036, 6.041], [3.829, 6.07, 5.959], [2.122, 2.226, 5.659], [4.674, 6.712, 11.64], [4.752, 1.08, 10.846], [5.762, 9.239, 5.869], [9.711, 8.801, 9.366], [6.993, 9.418, 17.208], [7.257, 3.04, 19.191], [0.682, 2.379, 16.973], [3.874, 9.413, 23.103], [0.372, 5.532, 24.583], [2.121, 1.576, 24.206], [2.159, 0.496, 20.509], [7.369, 4.169, 23.113], [5.777, 5.855, 20.387], [2.122, 6.829, 24.211], [9.112, 5.579, 22.631], [7.374, 7.977, 24.638], [9.11, 0.328, 22.62], [0.372, 7.975, 24.633], [4.011, 6.922, 20.428], [0.371, 4.166, 23.108], [7.461, 6.977, 20.857], [2.156, 4.318, 18.988], [9.059, 2.103, 18.881], [5.625, 8.299, 22.822], [5.407, 9.488, 19.148], [2.121, 5.578, 22.627], [0.338, 6.99, 20.784], [0.333, 8.403, 19.262], [7.369, 2.724, 24.635], [7.371, 9.415, 23.103], [9.118, 3.053, 22.819], [9.207, 5.794, 20.491], [9.121, 8.299, 22.819], [0.37, 9.414, 23.104], [7.366, 0.282, 24.577], [0.61, 5.501, 15.812], [7.412, 8.392, 19.276], [9.08, 7.181, 18.924], [9.117, 1.578, 24.205], [5.62, 3.052, 22.822], [2.528, 1.551, 16.665], [5.623, 5.581, 22.629], [2.006, 7.107, 19.014], [5.545, 4.238, 19.135], [0.46, 3.053, 18.925], [3.932, 1.728, 20.71], [3.873, 0.279, 24.576], [2.123, 3.049, 22.816], [0.372, 2.722, 24.628], [9.143, 0.628, 20.482], [5.619, 0.329, 22.618], [3.872, 7.974, 24.633], [7.287, 1.644, 20.682], [2.122, 8.299, 22.819], [3.785, 9.679, 21.0], [5.623, 6.828, 24.216], [2.094, 9.595, 18.991], [3.832, 3.19, 19.296], [5.62, 1.575, 24.206], [7.564, 4.408, 20.728], [3.775, 4.43, 20.976], [0.364, 0.281, 24.576], [5.555, 0.428, 20.589], [7.339, 9.66, 20.931], [2.081, 5.719, 20.512], [7.066, 3.262, 17.198], [0.359, 4.42, 20.918], [0.254, 7.914, 17.178], [7.368, 5.532, 24.593], [9.12, 6.829, 24.215], [3.868, 2.721, 24.635], [3.872, 4.166, 23.11], [2.119, 0.326, 22.623], [3.782, 10.467, 16.913], [3.872, 5.531, 24.585], [6.169, 6.923, 18.716], [5.26, 5.057, 15.932], [8.536, 6.559, 16.037], [9.166, 9.748, 19.028], [5.679, 1.551, 18.727], [5.588, 0.181, 17.312], [8.899, 1.274, 16.029], [2.338, 1.746, 18.779], [9.964, 6.193, 17.061], [3.62, 8.278, 19.039], [0.392, 9.721, 20.96], [7.467, 3.31, 14.743], [9.747, 4.773, 18.556], [5.76, 3.376, 15.808], [4.041, 7.884, 17.386], [6.103, 7.313, 15.814], [1.858, 4.118, 13.913], [3.972, 2.866, 16.896], [6.107, 1.17, 15.878], [6.746, 3.985, 12.317], [0.44, 1.704, 20.497], [2.271, 1.32, 14.665], [0.218, 7.883, 14.239]]}, "structure_after_r2SCAN": {"cell_angstrom": [10.5, 10.5, 30.0], "elements": "O O Si O O O O Si O O O Si O O O Si O Si Si O O O O O O O Si O Si Si O O O Si O O Si O Si O Si O O O O Si O O Si O Si O O O O Si O O Si O O Si Si O O Si Si O Si Si O O O Hf O Hf O Hf Hf Hf Hf Hf O O O O O Hf O O O O O O O Hf O Hf O Hf O Hf O O Hf O Hf O Hf O O O Hf O O O O Hf O O O O O Hf O Hf Hf O O O Hf O Hf O O O O Hf O Hf O O O O O O O O Nb Ba O Nb Nb O O O Nb O Ba Ba O O O O O Ba", "tags": "0111011001111001111101001101100101010000011001100000110001111011000011011112221212222212111212112221222111221211112221221212112112111111222221211111111111111111111111", "positions_angstrom": [[8.967, 6.445, 8.405], [0.182, 10.218, 14.297], [1.507, 1.69, 10.842], [5.065, 6.697, 10.023], [9.405, 0.626, 8.291], [8.664, 6.782, 12.68], [9.284, 5.115, 10.585], [9.169, 3.607, 6.536], [5.308, 5.463, 5.578], [4.773, 2.736, 11.166], [7.595, 9.367, 12.566], [7.551, 7.807, 12.054], [3.536, 7.724, 11.951], [7.286, 8.563, 8.169], [1.901, 3.538, 7.818], [1.29, 0.419, 13.386], [8.922, 0.192, 10.854], [2.001, 4.314, 9.21], [9.852, 10.367, 9.613], [2.886, 9.338, 9.906], [4.008, 9.13, 7.658], [3.559, 4.76, 9.399], [6.119, 5.39, 8.01], [0.86, 5.498, 9.079], [4.59, 10.143, 11.75], [8.127, 1.567, 12.887], [3.455, 10.267, 8.653], [9.284, 4.066, 12.921], [3.235, 9.312, 11.497], [6.698, 5.622, 6.458], [3.082, 10.198, 5.496], [0.753, 0.567, 9.976], [2.336, 0.606, 7.83], [7.677, 0.379, 11.827], [7.866, 4.524, 6.111], [0.799, 1.615, 12.339], [9.377, 0.523, 6.664], [7.292, 7.122, 6.103], [1.704, 3.716, 6.216], [3.676, 7.601, 5.362], [1.979, 0.696, 6.235], [2.014, 9.672, 12.554], [6.067, 7.228, 12.46], [3.804, 6.419, 7.542], [4.608, 0.813, 9.176], [5.209, 3.723, 12.328], [6.439, 0.922, 11.011], [8.884, 2.026, 6.212], [8.414, 7.812, 9.08], [9.402, 3.874, 8.121], [4.685, 5.792, 8.733], [0.396, 0.261, 6.087], [1.486, 3.268, 10.378], [4.818, 3.174, 13.798], [2.661, 4.949, 5.653], [9.754, 5.168, 9.026], [0.123, 4.007, 5.854], [0.617, 5.867, 12.511], [7.92, 3.196, 13.102], [4.448, 5.209, 12.198], [7.674, 7.651, 10.479], [7.172, 8.71, 6.535], [9.619, 5.495, 12.143], [2.991, 1.219, 11.042], [8.358, 9.813, 6.166], [4.127, 9.036, 6.041], [3.829, 6.07, 5.959], [2.122, 2.226, 5.659], [4.756, 6.706, 11.609], [4.752, 1.09, 10.827], [5.762, 9.239, 5.869], [9.743, 8.765, 9.317], [6.774, 9.002, 16.782], [7.145, 2.538, 18.938], [0.567, 2.01, 16.67], [3.754, 8.887, 22.724], [0.252, 5.006, 24.204], [2.001, 1.051, 23.828], [2.084, -0.064, 20.125], [7.249, 3.643, 22.734], [5.528, 5.361, 20.1], [2.002, 6.303, 23.832], [8.992, 5.054, 22.253], [7.254, 7.451, 24.259], [8.99, -0.197, 22.241], [0.252, 7.449, 24.255], [3.752, 6.389, 20.095], [0.252, 3.64, 22.73], [7.276, 6.425, 20.358], [2.065, 3.815, 18.652], [8.961, 1.64, 18.601], [5.505, 7.773, 22.444], [5.1, 9.152, 18.636], [2.001, 5.052, 22.249], [0.213, 6.479, 20.37], [0.259, 7.921, 18.869], [7.249, 2.198, 24.257], [7.251, 8.889, 22.725], [8.998, 2.527, 22.441], [9.073, 5.289, 20.109], [9.001, 7.773, 22.44], [0.251, 8.888, 22.726], [7.246, -0.244, 24.199], [0.495, 5.159, 15.505], [7.251, 7.917, 18.88], [8.916, 6.718, 18.555], [8.997, 1.052, 23.827], [5.5, 2.526, 22.443], [2.415, 1.21, 16.355], [5.503, 5.055, 22.251], [1.873, 6.568, 18.551], [5.454, 3.801, 18.823], [0.354, 2.589, 18.646], [3.809, 1.228, 20.375], [3.753, -0.247, 24.198], [2.003, 2.524, 22.438], [0.252, 2.196, 24.25], [9.063, 0.133, 20.113], [5.499, -0.196, 22.239], [3.752, 7.448, 24.255], [7.174, 1.082, 20.351], [2.002, 7.774, 22.44], [3.706, 9.167, 20.667], [5.503, 6.302, 23.837], [2.056, 9.045, 18.61], [3.746, 2.688, 18.955], [5.5, 1.049, 23.828], [7.456, 3.885, 20.451], [3.69, 3.934, 20.621], [0.244, -0.244, 24.197], [5.394, -0.076, 20.206], [7.132, 9.083, 20.514], [1.95, 5.24, 20.125], [7.08, 2.814, 16.969], [0.215, 3.893, 20.541], [0.034, 7.529, 16.798], [7.248, 5.006, 24.215], [9.0, 6.304, 23.836], [3.748, 2.196, 24.257], [3.752, 3.64, 22.731], [1.999, -0.199, 22.245], [3.635, 10.062, 16.357], [3.752, 5.006, 24.206], [5.614, 6.712, 18.485], [5.216, 4.737, 16.012], [8.243, 5.959, 15.836], [9.019, 9.274, 18.652], [5.54, 1.139, 18.392], [5.408, -0.188, 16.891], [8.792, 0.888, 15.78], [2.241, 1.241, 18.441], [9.764, 5.748, 16.727], [3.606, 7.624, 18.481], [0.283, 9.198, 20.564], [7.431, 3.27, 14.615], [9.629, 4.322, 18.224], [5.732, 3.098, 15.65], [3.702, 7.331, 16.748], [5.978, 6.931, 15.324], [1.809, 3.886, 13.661], [3.885, 2.467, 16.657], [6.027, 0.891, 15.55], [6.817, 3.944, 12.175], [0.361, 1.17, 20.15], [2.313, 1.254, 14.342], [1.093, 7.686, 14.388]]}, "run_times": ["melt and quench of 2 cells with the learned potential PET-MAD, 64 runs (166 atoms): 2,887 to 5,037 s each on 4 vCPUs (AMD EPYC, Intel Xeon).", "r²SCAN relaxation, 128 runs (166 atoms): 111 to 1,310 s each on 16 vCPUs (AMD EPYC, Intel Xeon).", "HSE06 single point, 4 runs (166 atoms): 377 to 458 s each on 16 vCPUs (AMD EPYC)."]}